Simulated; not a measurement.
{"formula": "LaMn7O12", "space_group": "C2/m", "property": "thermal expansion", "method": {"name": "harmonic phonons by finite displacements in r²SCAN+U", "program": "Our DFT code for the forces and phonopy 4.13 for the interpolation, with our own scripts for the force constants and sums", "known_error": "In our tests of r²SCAN, 11 of 136 crystals with a measured structure had an imaginary mode, and in 7 crystals whose lowest mode was at 20i to 73i cm⁻¹, VASP's lay within 9 cm⁻¹ of it."}, "notes": ["The electrons are smeared by 0.15 eV, which weakens any anomaly that comes from the Fermi surface.", "r²SCAN can invent an imaginary mode in a magnetic metal: in our test it gave a stable ferromagnet (hcp Co) a large one, in two programs.", "The k-points can move a metal's low modes far: in our tests a denser mesh raised one by half in one metal, and made a large imaginary one real in another.", "Wavevectors q are in the reciprocal axes of the conventional cell.", "The remaining notes are on the crystal's structure and ground state.", "r²SCAN+U can choose the wrong magnetic order, or give one to a crystal that really has none."], "caution": "Some of these results are doubtful; see the notes after them.", "structure": {"cell": {"a": 10.565, "b": 7.473, "c": 7.477, "beta": 134.61}, "sites": [["La", "2a", 0, 0, 0], ["Mn", "2b", 0, 0.5, 0], ["Mn", "2c", 0, 0, 0.5], ["Mn", "2d", 0, 0.5, 0.5], ["Mn", "4e", 0.25, 0.25, 0], ["Mn", "4f", 0.25, 0.25, 0.5], ["O", "4i", 0.1726, 0, 0.8651], ["O", "4i", 0.1776, 0, 0.4879], ["O", "8j", 0.0081, 0.3096, 0.8327], ["O", "8j", 0.1905, 0.3242, 0.6874]], "relaxed_in": "r²SCAN+U (U = 1.7 eV on Mn)", "starting_structure": "a calculated one from the Materials Project"}, "values": {"mean_linear_expansion_at_300_K_1e-6_per_K": null}, "ground_state": {"method": "r²SCAN+U", "program": "our DFT code", "energy_above_hull_meV_per_atom": 7, "magnetic_order": "ferromagnetic", "kind_of_order_is_decided_in_this_method": false}, "notes_on_the_results": {"notes": ["No expansion was calculated, since the quasi-harmonic approximation needs every phonon to be real.", "The imaginary modes weren't calculated again with more k-points, although too few can make one where the bands are steep.", "There are imaginary modes at 2 of the 6 wavevectors that were calculated. The lowest calculated mode is 102i cm⁻¹ at the zone-boundary point q = (1, 0, 0). It has 57% of its kinetic energy on Mn and 43% on O, and moves the atoms mostly along c. Mn moves furthest. So the crystal, as calculated, would distort at 0 K, unless zero-point motion prevents it. Heat can make such a structure stable, which harmonic phonons can't show.", "The remaining notes are on the crystal's structure and ground state.", "The crystal comes out as a metal with its U, which suits insulators: a U favours moments, and an order of charges or orbitals that would open a gap can be missed."]}, "run_times": {"this_property": ["Our DFT code, r²SCAN+U single point, 161 runs (spin-polarised): from 29 s (20 atoms, 6×6×6 k-mesh) to 5.2 min (40 atoms, 108 k-points) on 16 vCPUs, summing to 5.8 h.", "phonopy, phonon spectrum and thermal properties from given force constants (20 atoms): 3 s on 4 vCPUs (AMD EPYC).", "phonopy, phonon density of states from given force constants (20 atoms): 2 s on 4 vCPUs (AMD EPYC).", "Together these used 93 vCPU-hours."]}}